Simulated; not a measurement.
{"series": "Core levels after adsorption of SiMe3(OMe) on bare silicides and aluminides", "what_changes": "the compound", "about": "These values are gathered from the members' own records, and the series may have further members that aren't given here. A pair of members is compared in the methods that have both. The methods disagree on it if two put it in opposite orders, each by more than any stated margin, and it's otherwise too close to tell if one is within that margin. Signs are counted likewise. A percentage is null where the mean size is within the margin. Agreement between methods doesn't show that they're right.", "quantities": [{"quantity": "Si 2p3/2 binding energy from the Fermi level, in eV", "methods_and_checks": ["Plane-wave PAW DFT in VASP 6.6.1, as the difference of total energies with and without a core hole, corrected on a surface for the hole's periodic images. Each functional takes the same structure, which r²SCAN+rVV10 in our DFT code relaxed, mostly from a learned potential's proposal. Each element's binding energies are tied to one measured line, so the functionals' agreement on their size shows little, and it's their changes between members that test them. The runs have a frozen core, and on our test molecules r²SCAN's 2p shifts of Al, Si, P and S were on average 6 to 7% larger than all-electron PySCF's, by up to 0.6 eV, and some metals' were off by as large a share or more. A small shift whose initial- and final-state parts nearly cancel can be off by a larger one. A member with unlike atoms of an element gives the sort that its note names. Unless the quantity names an element, that atom can be of another element from one member to the next, as the one that binds comes first. Outside metals each face has its own zero, its vacuum level, so a change of binding energy between faces includes that of their potentials, and spectra wouldn't show it as it stands. Members can differ in their site and coverage, and their own records have the known errors."], "members": [{"member": "bare C54-TiSi₂(001)", "note": "2p3/2 of Si in SiMe3(OMe), bonded to O and 3 C; its own record has a doubt; its sort is unchecked against measurements. With a hole in every cell the work function is under 2 eV, so the species probably draws too many electrons.", "r²SCAN": 102.32, "RPBE": 102.23, "PBEsol": 102.16}, {"member": "bare CoSi₂(111), ending in a Si–Co–Si trilayer", "note": "2p3/2 of Si in SiMe3(OMe), bonded to O and 3 C; its own record has a doubt; its sort is unchecked against measurements. With a hole in every cell the work function is under 2 eV, so the species probably draws too many electrons.", "r²SCAN": 101.58, "RPBE": 101.55, "PBEsol": 101.52}, {"member": "bare NiSi(010), in the setting Pnma, whose b is the shortest axis", "note": "2p3/2 of Si in SiMe3(OMe), bonded to O and 3 C; its own record has a doubt; its sort is unchecked against measurements. With a hole in every cell the work function is under 2 eV, so the species probably draws too many electrons.", "r²SCAN": 102.17, "RPBE": 102.09, "PBEsol": 102.03}, {"member": "bare NiAl(110)", "note": "2p3/2 of Si in SiMe3(OMe), bonded to O and 3 C; its own record has a doubt; its sort is unchecked against measurements. With a hole in every cell the work function is under 2 eV, so the species probably draws too many electrons.", "r²SCAN": 101.78, "RPBE": 101.75, "PBEsol": 101.68}, {"member": "bare RuAl(110)", "note": "2p3/2 of Si in SiMe3(OMe), bonded to O and 3 C; its own record has a doubt; its sort is unchecked against measurements. With a hole in every cell the work function is under 2 eV, so the species probably draws too many electrons.", "r²SCAN": 101.5, "RPBE": 101.45, "PBEsol": 101.39}], "agreement": {"margin": 0.1, "all methods": {"on_each_member's_sign": {"agree": 5, "disagree": 0}, "on_each_pair's_order": {"agree": 9, "disagree": 0, "too_close_to_tell": 1}}, "RPBE against r²SCAN": {"on_each_member's_sign": {"agree": 5, "disagree": 0}, "on_each_pair's_order": {"agree": 9, "disagree": 0, "too_close_to_tell": 1}, "mean_difference": -0.056, "mean_absolute_difference_as_percent_of_the_mean_size": 0.1, "mean_absolute_difference_in_changes_between_members_as_percent_of_their_mean_size": 7.6}, "PBEsol against r²SCAN": {"on_each_member's_sign": {"agree": 5, "disagree": 0}, "on_each_pair's_order": {"agree": 9, "disagree": 0, "too_close_to_tell": 1}, "mean_difference": -0.114, "mean_absolute_difference_as_percent_of_the_mean_size": 0.1, "mean_absolute_difference_in_changes_between_members_as_percent_of_their_mean_size": 10.8}}}, {"quantity": "shift from free SiMe3(OMe)'s Si bonded to O and 3 C, in eV", "methods_and_checks": ["Plane-wave PAW DFT in VASP 6.6.1, as the difference of total energies with and without a core hole, corrected on a surface for the hole's periodic images. Each functional takes the same structure, which r²SCAN+rVV10 in our DFT code relaxed, mostly from a learned potential's proposal. Each element's binding energies are tied to one measured line, so the functionals' agreement on their size shows little, and it's their changes between members that test them. The runs have a frozen core, and on our test molecules r²SCAN's 2p shifts of Al, Si, P and S were on average 6 to 7% larger than all-electron PySCF's, by up to 0.6 eV, and some metals' were off by as large a share or more. A small shift whose initial- and final-state parts nearly cancel can be off by a larger one. A member with unlike atoms of an element gives the sort that its note names. Unless the quantity names an element, that atom can be of another element from one member to the next, as the one that binds comes first. Outside metals each face has its own zero, its vacuum level, so a change of binding energy between faces includes that of their potentials, and spectra wouldn't show it as it stands. Members can differ in their site and coverage, and their own records have the known errors."], "members": [{"member": "bare C54-TiSi₂(001)", "note": "2p3/2 of Si in SiMe3(OMe), bonded to O and 3 C; counted from free SiMe3(OMe)'s Si bonded to O and 3 C; its own record has a doubt; its sort is unchecked against measurements. With a hole in every cell the work function is under 2 eV, so the species probably draws too many electrons.", "r²SCAN": -0.24, "RPBE": -0.34, "PBEsol": -0.3}, {"member": "bare CoSi₂(111), ending in a Si–Co–Si trilayer", "note": "2p3/2 of Si in SiMe3(OMe), bonded to O and 3 C; counted from free SiMe3(OMe)'s Si bonded to O and 3 C; its own record has a doubt; its sort is unchecked against measurements. With a hole in every cell the work function is under 2 eV, so the species probably draws too many electrons.", "r²SCAN": 0.55, "RPBE": 0.38, "PBEsol": 0.41}, {"member": "bare NiSi(010), in the setting Pnma, whose b is the shortest axis", "note": "2p3/2 of Si in SiMe3(OMe), bonded to O and 3 C; counted from free SiMe3(OMe)'s Si bonded to O and 3 C; its own record has a doubt; its sort is unchecked against measurements. With a hole in every cell the work function is under 2 eV, so the species probably draws too many electrons.", "r²SCAN": 0.58, "RPBE": 0.4, "PBEsol": 0.45}, {"member": "bare NiAl(110)", "note": "2p3/2 of Si in SiMe3(OMe), bonded to O and 3 C; counted from free SiMe3(OMe)'s Si bonded to O and 3 C; its own record has a doubt; its sort is unchecked against measurements. With a hole in every cell the work function is under 2 eV, so the species probably draws too many electrons.", "r²SCAN": 0.29, "RPBE": 0.13, "PBEsol": 0.19}, {"member": "bare RuAl(110)", "note": "2p3/2 of Si in SiMe3(OMe), bonded to O and 3 C; counted from free SiMe3(OMe)'s Si bonded to O and 3 C; its own record has a doubt; its sort is unchecked against measurements. With a hole in every cell the work function is under 2 eV, so the species probably draws too many electrons.", "r²SCAN": -0.07, "RPBE": -0.2, "PBEsol": -0.12}], "agreement": {"margin": 0.1, "all methods": {"on_each_member's_sign": {"agree": 4, "disagree": 0, "too_close_to_tell": 1}, "on_each_pair's_order": {"agree": 9, "disagree": 0, "too_close_to_tell": 1}}, "RPBE against r²SCAN": {"on_each_member's_sign": {"agree": 4, "disagree": 0, "too_close_to_tell": 1}, "on_each_pair's_order": {"agree": 9, "disagree": 0, "too_close_to_tell": 1}, "mean_difference": -0.148, "mean_absolute_difference_as_percent_of_the_mean_size": 42.8, "mean_absolute_difference_in_changes_between_members_as_percent_of_their_mean_size": 8.8}, "PBEsol against r²SCAN": {"on_each_member's_sign": {"agree": 4, "disagree": 0, "too_close_to_tell": 1}, "on_each_pair's_order": {"agree": 9, "disagree": 0, "too_close_to_tell": 1}, "mean_difference": -0.096, "mean_absolute_difference_as_percent_of_the_mean_size": 27.7, "mean_absolute_difference_in_changes_between_members_as_percent_of_their_mean_size": 11.1}}}, {"quantity": "O 1s binding energy from the Fermi level, in eV", "methods_and_checks": ["Plane-wave PAW DFT in VASP 6.6.1, as the difference of total energies with and without a core hole, corrected on a surface for the hole's periodic images. Each functional takes the same structure, which r²SCAN+rVV10 in our DFT code relaxed, mostly from a learned potential's proposal. Each element's binding energies are tied to one measured line, so the functionals' agreement on their size shows little, and it's their changes between members that test them. The runs have a frozen core, and on our test molecules r²SCAN's 2p shifts of Al, Si, P and S were on average 6 to 7% larger than all-electron PySCF's, by up to 0.6 eV, and some metals' were off by as large a share or more. A small shift whose initial- and final-state parts nearly cancel can be off by a larger one. A member with unlike atoms of an element gives the sort that its note names. Unless the quantity names an element, that atom can be of another element from one member to the next, as the one that binds comes first. Outside metals each face has its own zero, its vacuum level, so a change of binding energy between faces includes that of their potentials, and spectra wouldn't show it as it stands. Members can differ in their site and coverage, and their own records have the known errors."], "members": [{"member": "bare C54-TiSi₂(001)", "note": "1s of O in SiMe3(OMe), bonded to C and Si, and to Ti of the surface; its sort is unchecked against measurements", "r²SCAN": 533.66, "RPBE": 533.53, "PBEsol": 533.63}, {"member": "bare CoSi₂(111), ending in a Si–Co–Si trilayer", "note": "1s of O in SiMe3(OMe), bonded to C and Si, and to Si of the surface; its sort is unchecked against measurements", "r²SCAN": 533.12, "RPBE": 533.07, "PBEsol": 533.18}, {"member": "bare NiSi(010), in the setting Pnma, whose b is the shortest axis", "note": "1s of O in SiMe3(OMe), bonded to C and Si, and to Si of the surface; its sort is unchecked against measurements", "r²SCAN": 533.86, "RPBE": 533.75, "PBEsol": 533.85}, {"member": "bare NiAl(110)", "note": "1s of O in SiMe3(OMe), bonded to C and Si, and to Al of the surface; its own record has a doubt; its sort is unchecked against measurements. With a hole in every cell the work function is under 2 eV, so the species probably draws too many electrons.", "r²SCAN": 533.14, "RPBE": 533.07, "PBEsol": 533.17}, {"member": "bare RuAl(110)", "note": "1s of O in SiMe3(OMe), bonded to C and Si, and to Ru of the surface; its sort is unchecked against measurements", "r²SCAN": 532.67, "RPBE": 532.62, "PBEsol": 532.72}], "agreement": {"margin": 0.1, "all methods": {"on_each_member's_sign": {"agree": 5, "disagree": 0}, "on_each_pair's_order": {"agree": 9, "disagree": 0, "too_close_to_tell": 1}}, "RPBE against r²SCAN": {"on_each_member's_sign": {"agree": 5, "disagree": 0}, "on_each_pair's_order": {"agree": 9, "disagree": 0, "too_close_to_tell": 1}, "mean_difference": -0.082, "mean_absolute_difference_as_percent_of_the_mean_size": 0.0, "mean_absolute_difference_in_changes_between_members_as_percent_of_their_mean_size": 7.5}, "PBEsol against r²SCAN": {"on_each_member's_sign": {"agree": 5, "disagree": 0}, "on_each_pair's_order": {"agree": 9, "disagree": 0, "too_close_to_tell": 1}, "mean_difference": 0.02, "mean_absolute_difference_as_percent_of_the_mean_size": 0.0, "mean_absolute_difference_in_changes_between_members_as_percent_of_their_mean_size": 8.2}}}, {"quantity": "shift from free SiMe3(OMe)'s O bonded to C and Si, in eV", "methods_and_checks": ["Plane-wave PAW DFT in VASP 6.6.1, as the difference of total energies with and without a core hole, corrected on a surface for the hole's periodic images. Each functional takes the same structure, which r²SCAN+rVV10 in our DFT code relaxed, mostly from a learned potential's proposal. Each element's binding energies are tied to one measured line, so the functionals' agreement on their size shows little, and it's their changes between members that test them. The runs have a frozen core, and on our test molecules r²SCAN's 2p shifts of Al, Si, P and S were on average 6 to 7% larger than all-electron PySCF's, by up to 0.6 eV, and some metals' were off by as large a share or more. A small shift whose initial- and final-state parts nearly cancel can be off by a larger one. A member with unlike atoms of an element gives the sort that its note names. Unless the quantity names an element, that atom can be of another element from one member to the next, as the one that binds comes first. Outside metals each face has its own zero, its vacuum level, so a change of binding energy between faces includes that of their potentials, and spectra wouldn't show it as it stands. Members can differ in their site and coverage, and their own records have the known errors."], "members": [{"member": "bare C54-TiSi₂(001)", "note": "1s of O in SiMe3(OMe), bonded to C and Si, and to Ti of the surface; counted from free SiMe3(OMe)'s O bonded to C and Si; its sort is unchecked against measurements", "r²SCAN": -0.16, "RPBE": -0.3, "PBEsol": -0.2}, {"member": "bare CoSi₂(111), ending in a Si–Co–Si trilayer", "note": "1s of O in SiMe3(OMe), bonded to C and Si, and to Si of the surface; counted from free SiMe3(OMe)'s O bonded to C and Si; its sort is unchecked against measurements", "r²SCAN": 0.83, "RPBE": 0.63, "PBEsol": 0.71}, {"member": "bare NiSi(010), in the setting Pnma, whose b is the shortest axis", "note": "1s of O in SiMe3(OMe), bonded to C and Si, and to Si of the surface; counted from free SiMe3(OMe)'s O bonded to C and Si; its sort is unchecked against measurements", "r²SCAN": 1.0, "RPBE": 0.8, "PBEsol": 0.91}, {"member": "bare NiAl(110)", "note": "1s of O in SiMe3(OMe), bonded to C and Si, and to Al of the surface; counted from free SiMe3(OMe)'s O bonded to C and Si; its own record has a doubt; its sort is unchecked against measurements. With a hole in every cell the work function is under 2 eV, so the species probably draws too many electrons.", "r²SCAN": 0.38, "RPBE": 0.19, "PBEsol": 0.3}, {"member": "bare RuAl(110)", "note": "1s of O in SiMe3(OMe), bonded to C and Si, and to Ru of the surface; counted from free SiMe3(OMe)'s O bonded to C and Si; its sort is unchecked against measurements", "r²SCAN": -0.17, "RPBE": -0.3, "PBEsol": -0.16}], "agreement": {"margin": 0.1, "all methods": {"on_each_member's_sign": {"agree": 5, "disagree": 0}, "on_each_pair's_order": {"agree": 9, "disagree": 0, "too_close_to_tell": 1}}, "RPBE against r²SCAN": {"on_each_member's_sign": {"agree": 5, "disagree": 0}, "on_each_pair's_order": {"agree": 9, "disagree": 0, "too_close_to_tell": 1}, "mean_difference": -0.172, "mean_absolute_difference_as_percent_of_the_mean_size": 33.9, "mean_absolute_difference_in_changes_between_members_as_percent_of_their_mean_size": 6.0}, "PBEsol against r²SCAN": {"on_each_member's_sign": {"agree": 5, "disagree": 0}, "on_each_pair's_order": {"agree": 9, "disagree": 0, "too_close_to_tell": 1}, "mean_difference": -0.064, "mean_absolute_difference_as_percent_of_the_mean_size": 13.4, "mean_absolute_difference_in_changes_between_members_as_percent_of_their_mean_size": 9.3}}}, {"quantity": "C 1s binding energy from the Fermi level, in eV", "methods_and_checks": ["Plane-wave PAW DFT in VASP 6.6.1, as the difference of total energies with and without a core hole, corrected on a surface for the hole's periodic images. Each functional takes the same structure, which r²SCAN+rVV10 in our DFT code relaxed, mostly from a learned potential's proposal. Each element's binding energies are tied to one measured line, so the functionals' agreement on their size shows little, and it's their changes between members that test them. The runs have a frozen core, and on our test molecules r²SCAN's 2p shifts of Al, Si, P and S were on average 6 to 7% larger than all-electron PySCF's, by up to 0.6 eV, and some metals' were off by as large a share or more. A small shift whose initial- and final-state parts nearly cancel can be off by a larger one. A member with unlike atoms of an element gives the sort that its note names. Unless the quantity names an element, that atom can be of another element from one member to the next, as the one that binds comes first. Outside metals each face has its own zero, its vacuum level, so a change of binding energy between faces includes that of their potentials, and spectra wouldn't show it as it stands. Members can differ in their site and coverage, and their own records have the known errors."], "members": [{"member": "bare C54-TiSi₂(001)", "note": "1s of C in SiMe3(OMe), bonded to 3 H and O; its sort is unchecked against measurements", "r²SCAN": 287.1, "RPBE": 286.96, "PBEsol": 286.91}, {"member": "bare CoSi₂(111), ending in a Si–Co–Si trilayer", "note": "1s of C in SiMe3(OMe), bonded to 3 H and O; its sort is unchecked against measurements", "r²SCAN": 286.37, "RPBE": 286.31, "PBEsol": 286.28}, {"member": "bare NiSi(010), in the setting Pnma, whose b is the shortest axis", "note": "1s of C in SiMe3(OMe), bonded to 3 H and O; its sort is unchecked against measurements", "r²SCAN": 286.89, "RPBE": 286.77, "PBEsol": 286.72}, {"member": "bare NiAl(110)", "note": "1s of C in SiMe3(OMe), bonded to 3 H and O; its own record has a doubt; its sort is unchecked against measurements. With a hole in every cell the work function is under 2 eV, so the species probably draws too many electrons.", "r²SCAN": 286.52, "RPBE": 286.45, "PBEsol": 286.39}, {"member": "bare RuAl(110)", "note": "1s of C in SiMe3(OMe), bonded to 3 H and Si; its own record has a doubt; its sort is unchecked against measurements. With a hole in every cell the work function is under 2 eV, so the species probably draws too many electrons.", "r²SCAN": 285.3, "RPBE": 285.21, "PBEsol": 285.22}]}, {"quantity": "shift from free SiMe3(OMe)'s C bonded to 3 H and O, in eV", "methods_and_checks": ["Plane-wave PAW DFT in VASP 6.6.1, as the difference of total energies with and without a core hole, corrected on a surface for the hole's periodic images. Each functional takes the same structure, which r²SCAN+rVV10 in our DFT code relaxed, mostly from a learned potential's proposal. Each element's binding energies are tied to one measured line, so the functionals' agreement on their size shows little, and it's their changes between members that test them. The runs have a frozen core, and on our test molecules r²SCAN's 2p shifts of Al, Si, P and S were on average 6 to 7% larger than all-electron PySCF's, by up to 0.6 eV, and some metals' were off by as large a share or more. A small shift whose initial- and final-state parts nearly cancel can be off by a larger one. A member with unlike atoms of an element gives the sort that its note names. Unless the quantity names an element, that atom can be of another element from one member to the next, as the one that binds comes first. Outside metals each face has its own zero, its vacuum level, so a change of binding energy between faces includes that of their potentials, and spectra wouldn't show it as it stands. Members can differ in their site and coverage, and their own records have the known errors."], "members": [{"member": "bare C54-TiSi₂(001)", "note": "1s of C in SiMe3(OMe), bonded to 3 H and O; counted from free SiMe3(OMe)'s C bonded to 3 H and O; its sort is unchecked against measurements", "r²SCAN": -1.28, "RPBE": -1.4, "PBEsol": -1.32}, {"member": "bare CoSi₂(111), ending in a Si–Co–Si trilayer", "note": "1s of C in SiMe3(OMe), bonded to 3 H and O; counted from free SiMe3(OMe)'s C bonded to 3 H and O; its sort is unchecked against measurements", "r²SCAN": -0.48, "RPBE": -0.65, "PBEsol": -0.59}, {"member": "bare NiSi(010), in the setting Pnma, whose b is the shortest axis", "note": "1s of C in SiMe3(OMe), bonded to 3 H and O; counted from free SiMe3(OMe)'s C bonded to 3 H and O; its sort is unchecked against measurements", "r²SCAN": -0.53, "RPBE": -0.72, "PBEsol": -0.62}, {"member": "bare NiAl(110)", "note": "1s of C in SiMe3(OMe), bonded to 3 H and O; counted from free SiMe3(OMe)'s C bonded to 3 H and O; its own record has a doubt; its sort is unchecked against measurements. With a hole in every cell the work function is under 2 eV, so the species probably draws too many electrons.", "r²SCAN": -0.79, "RPBE": -0.96, "PBEsol": -0.87}, {"member": "bare RuAl(110)", "note": "1s of C in SiMe3(OMe), bonded to 3 H and O; counted from free SiMe3(OMe)'s C bonded to 3 H and O; its sort is unchecked against measurements", "r²SCAN": -1.03, "RPBE": -1.16, "PBEsol": -1.06}], "agreement": {"margin": 0.1, "all methods": {"on_each_member's_sign": {"agree": 5, "disagree": 0}, "on_each_pair's_order": {"agree": 9, "disagree": 0, "too_close_to_tell": 1}}, "RPBE against r²SCAN": {"on_each_member's_sign": {"agree": 5, "disagree": 0}, "on_each_pair's_order": {"agree": 9, "disagree": 0, "too_close_to_tell": 1}, "mean_difference": -0.156, "mean_absolute_difference_as_percent_of_the_mean_size": 19.0, "mean_absolute_difference_in_changes_between_members_as_percent_of_their_mean_size": 8.6}, "PBEsol against r²SCAN": {"on_each_member's_sign": {"agree": 5, "disagree": 0}, "on_each_pair's_order": {"agree": 9, "disagree": 0, "too_close_to_tell": 1}, "mean_difference": -0.07, "mean_absolute_difference_as_percent_of_the_mean_size": 8.5, "mean_absolute_difference_in_changes_between_members_as_percent_of_their_mean_size": 10.0}}}, {"quantity": "shift from free SiMe3(OMe)'s C bonded to 3 H and Si, in eV", "methods_and_checks": ["Plane-wave PAW DFT in VASP 6.6.1, as the difference of total energies with and without a core hole, corrected on a surface for the hole's periodic images. Each functional takes the same structure, which r²SCAN+rVV10 in our DFT code relaxed, mostly from a learned potential's proposal. Each element's binding energies are tied to one measured line, so the functionals' agreement on their size shows little, and it's their changes between members that test them. The runs have a frozen core, and on our test molecules r²SCAN's 2p shifts of Al, Si, P and S were on average 6 to 7% larger than all-electron PySCF's, by up to 0.6 eV, and some metals' were off by as large a share or more. A small shift whose initial- and final-state parts nearly cancel can be off by a larger one. A member with unlike atoms of an element gives the sort that its note names. Unless the quantity names an element, that atom can be of another element from one member to the next, as the one that binds comes first. Outside metals each face has its own zero, its vacuum level, so a change of binding energy between faces includes that of their potentials, and spectra wouldn't show it as it stands. Members can differ in their site and coverage, and their own records have the known errors."], "members": [{"member": "bare C54-TiSi₂(001)", "note": "1s of C in SiMe3(OMe), bonded to 3 H and Si; counted from free SiMe3(OMe)'s C bonded to 3 H and Si; its own record has a doubt; its sort is unchecked against measurements. With a hole in every cell the work function is under 2 eV, so the species probably draws too many electrons.", "r²SCAN": -1.1, "RPBE": -1.18, "PBEsol": -1.13}, {"member": "bare CoSi₂(111), ending in a Si–Co–Si trilayer", "note": "1s of C in SiMe3(OMe), bonded to 3 H and Si; counted from free SiMe3(OMe)'s C bonded to 3 H and Si; its own record has a doubt; its sort is unchecked against measurements. With a hole in every cell the work function is under 2 eV, so the species probably draws too many electrons.", "r²SCAN": -0.13, "RPBE": -0.24, "PBEsol": -0.22}, {"member": "bare NiSi(010), in the setting Pnma, whose b is the shortest axis", "note": "1s of C in SiMe3(OMe), bonded to 3 H and Si; counted from free SiMe3(OMe)'s C bonded to 3 H and Si; its sort is unchecked against measurements", "r²SCAN": -0.53, "RPBE": -0.66, "PBEsol": -0.59}, {"member": "bare NiAl(110)", "note": "1s of C in SiMe3(OMe), bonded to 3 H and Si; counted from free SiMe3(OMe)'s C bonded to 3 H and Si; its own record has a doubt; its sort is unchecked against measurements. With a hole in every cell the work function is under 2 eV, so the species probably draws too many electrons.", "r²SCAN": -0.27, "RPBE": -0.37, "PBEsol": -0.33}, {"member": "bare RuAl(110)", "note": "1s of C in SiMe3(OMe), bonded to 3 H and Si; counted from free SiMe3(OMe)'s C bonded to 3 H and Si; its own record has a doubt; its sort is unchecked against measurements. With a hole in every cell the work function is under 2 eV, so the species probably draws too many electrons.", "r²SCAN": 0.24, "RPBE": 0.02, "PBEsol": 0.15}], "agreement": {"margin": 0.1, "all methods": {"on_each_member's_sign": {"agree": 4, "disagree": 0, "too_close_to_tell": 1}, "on_each_pair's_order": {"agree": 10, "disagree": 0}}, "RPBE against r²SCAN": {"on_each_member's_sign": {"agree": 4, "disagree": 0, "too_close_to_tell": 1}, "on_each_pair's_order": {"agree": 10, "disagree": 0}, "mean_difference": -0.128, "mean_absolute_difference_as_percent_of_the_mean_size": 28.2, "mean_absolute_difference_in_changes_between_members_as_percent_of_their_mean_size": 10.1}, "PBEsol against r²SCAN": {"on_each_member's_sign": {"agree": 5, "disagree": 0}, "on_each_pair's_order": {"agree": 10, "disagree": 0}, "mean_difference": -0.066, "mean_absolute_difference_as_percent_of_the_mean_size": 14.5, "mean_absolute_difference_in_changes_between_members_as_percent_of_their_mean_size": 4.9}}}, {"quantity": "shift from the substrate's own line, of a surface atom that the species has changed, in eV", "methods_and_checks": ["Plane-wave PAW DFT in VASP 6.6.1, as the difference of total energies with and without a core hole, corrected on a surface for the hole's periodic images. Each functional takes the same structure, which r²SCAN+rVV10 in our DFT code relaxed, mostly from a learned potential's proposal. Each element's binding energies are tied to one measured line, so the functionals' agreement on their size shows little, and it's their changes between members that test them. The runs have a frozen core, and on our test molecules r²SCAN's 2p shifts of Al, Si, P and S were on average 6 to 7% larger than all-electron PySCF's, by up to 0.6 eV, and some metals' were off by as large a share or more. A small shift whose initial- and final-state parts nearly cancel can be off by a larger one. A member with unlike atoms of an element gives the sort that its note names. Unless the quantity names an element, that atom can be of another element from one member to the next, as the one that binds comes first. Outside metals each face has its own zero, its vacuum level, so a change of binding energy between faces includes that of their potentials, and spectra wouldn't show it as it stands. Members can differ in their site and coverage, and their own records have the known errors."], "members": [{"member": "bare C54-TiSi₂(001)", "note": "2p3/2 of surface Ti bonded to 7 Si, and to O of the species; its sort is unchecked against measurements", "r²SCAN": 0.74, "RPBE": 0.68, "PBEsol": 0.69}, {"member": "bare CoSi₂(111), ending in a Si–Co–Si trilayer", "note": "2p3/2 of surface Si bonded to 3 Co, and to O of the species; its sort is unchecked against measurements", "r²SCAN": 0.13, "RPBE": 0.1, "PBEsol": 0.12}, {"member": "bare NiSi(010), in the setting Pnma, whose b is the shortest axis", "note": "2p3/2 of surface Si bonded to 4 Ni and Si, and to O of the species; its sort is unchecked against measurements", "r²SCAN": 0.55, "RPBE": 0.48, "PBEsol": 0.49}, {"member": "bare NiAl(110)", "note": "2p3/2 of surface Al bonded to 6 Ni and 2 Al, and to O of the species; its sort is unchecked against measurements", "r²SCAN": 0.45, "RPBE": 0.44, "PBEsol": 0.45}, {"member": "bare RuAl(110)", "note": "3d5/2 of surface Ru bonded to 6 Al and 4 Ru, and to O of the species; its sort is unchecked against measurements", "r²SCAN": 0.08, "RPBE": 0.06, "PBEsol": 0.09}], "agreement": {"margin": 0.1, "all methods": {"on_each_member's_sign": {"agree": 3, "disagree": 0, "too_close_to_tell": 2}, "on_each_pair's_order": {"agree": 8, "disagree": 0, "too_close_to_tell": 2}}, "RPBE against r²SCAN": {"on_each_member's_sign": {"agree": 3, "disagree": 0, "too_close_to_tell": 2}, "on_each_pair's_order": {"agree": 8, "disagree": 0, "too_close_to_tell": 2}, "mean_difference": -0.038, "mean_absolute_difference_as_percent_of_the_mean_size": 9.7, "mean_absolute_difference_in_changes_between_members_as_percent_of_their_mean_size": 9.2}, "PBEsol against r²SCAN": {"on_each_member's_sign": {"agree": 4, "disagree": 0, "too_close_to_tell": 1}, "on_each_pair's_order": {"agree": 8, "disagree": 0, "too_close_to_tell": 2}, "mean_difference": -0.022, "mean_absolute_difference_as_percent_of_the_mean_size": 6.7, "mean_absolute_difference_in_changes_between_members_as_percent_of_their_mean_size": 10.9}}}]}